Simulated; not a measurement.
{"formula": "In4SnTe3", "space_group": "I4/mcm", "property": "relaxed structure and formation energy", "method": {"name": "r²SCAN+rVV10", "program": "dft"}, "notes": ["A learned potential took the relaxation's first steps, and DFT finished it. No distortion of lower symmetry was looked for, except any that an order of spins or orbitals brings, so the crystal may be unstable against one.", "The values with spin–orbit coupling rest on a further run, with no atom moved. All the others leave it out.", "The hull is built from a list of measured and predicted phases of these elements, in the same method. Most of those were relaxed by a learned potential and then loosely by DFT, which in a few left the potential's cell as it was.", "The states at the Fermi level are averaged over about 0.1 eV.", "A label such as Te1 counts that element's sites, in the structure's order.", "The formation energy is relative to fcc In, grey Sn and trigonal Te.", "Our list of phases has no other structure of this formula, so none was compared."], "structure": {"cell": {"a": 8.69, "c": 12.648}, "sites": [["In", "16l", 0.1461, 0.6461, 0.1649], ["Sn", "4c", 0, 0, 0], ["Te", "4a", 0, 0, 0.25], ["Te", "8h", 0.3358, 0.8358, 0]], "relaxed_in": "r²SCAN+rVV10", "before_relaxation": {"source": "a calculated one from the Open Quantum Materials Database", "space_group": "I4/mcm", "cell": {"a": 8.787, "c": 12.892}, "sites": [["In", "16l", 0.1449, 0.6449, 0.1619], ["Sn", "4c", 0, 0, 0], ["Te", "4a", 0, 0, 0.25], ["Te", "8h", 0.3359, 0.8359, 0]]}}, "values": {"formation_energy_eV_per_atom": -0.218, "energy_above_hull_meV_per_atom": 112, "cohesive_energy_eV_per_atom": 2.91, "band_gap_eV": 0.0, "states_at_fermi_level_per_eV_per_atom": 0.07, "unenhanced_sommerfeld_coefficient_mJ_per_K2_per_mol_of_atoms": 0.16, "density_g_per_cm3": 6.68, "volume_Å3_per_atom": 29.84, "magnetic_order": "none", "formation_energy_with_spin_orbit_eV_per_atom": -0.21, "band_gap_with_spin_orbit_eV": 0.0, "states_at_fermi_level_with_spin_orbit_per_eV_per_atom": 0.07, "dimensions_of_bonding": 3, "is_polar": false, "nearest_neighbours_Å": {"In–Te": 3.13, "Sn–Te": 3.16}, "neighbours": {"In": "5 Te (1 at 3.13, 2 at 3.41 and 2 at 3.50 Å) and 4 In (2 at 3.33, 1 at 3.34 and 1 at 3.59 Å)", "Sn": "6 Te (2 at 3.16 and 4 at 3.25 Å) [SnTe₆ octahedron]", "Te1": "2 Sn at 3.16 Å (180° apart) and 8 In at 3.50 Å", "Te2": "6 In (2 at 3.13 and 4 at 3.41 Å) and 2 Sn at 3.25 Å"}, "shortest_distances_of_other_pairs_Å": {"In–Sn": 3.93}, "lowest_mixture_of_other_formulas": [{"formula": "In4Te3", "space_group": "Pnnm", "share_of_atoms": 0.875, "formation_energy_eV_per_atom": -0.377, "structure_is_from": "the Materials Project"}, {"formula": "Sn", "share_of_atoms": 0.125}], "energy_above_that_mixture_meV_per_atom": 112}, "notes_on_the_results": {"notes": ["Through its 5 Te, In shares faces with 1 In and 2 Sn, edges with 7 In, and corners with 12 In (In–Te–In 57 to 148°) and 4 Sn. Through its 6 Te, Sn shares faces with 8 In, and corners with 16 In and 6 Sn (Sn–Te–Sn 142 to 180°).", "The relaxed crystal is itself among the listed phases, one built by analogy with a form of Tl₄SnTe₃.", "No moments survive from a start with parallel spins.", "It has no gap, as the valence and conduction bands overlap, by at least 0.57 eV.", "With spin–orbit coupling it has no gap, as the valence and conduction bands overlap by at least 0.52 eV. Without it there is none, as they overlap by at least 0.57 eV. The two overlaps come from different k-points, so a change in them needn't all be the coupling's."], "on_the_method": {"known_error": "On compounds with a large volume per atom in our tests, it missed measured formation enthalpies by 0.06 eV per atom and volumes by 1.7% on average. Its competing phases and elements may have used any of our builds. Put on one zero, their energies agreed within 0.13 meV per atom in nine of ten, but about one magnetic run in fifty ended in another state."}}, "run_times": {"relaxation_and_ground_state": ["The learned potential PET-MAD, first guess at the structure, which DFT may not use (16 atoms): 14 s on 4 vCPUs (AMD EPYC).", "r²SCAN+rVV10 single point, 3 runs (16 atoms, 3×3×3 k-mesh): from 12 s (light settings) to 26 s (spin-polarised) on 4 vCPUs (Intel Xeon), summing to 57 s.", "r²SCAN+rVV10 relaxation, 2 runs (16 atoms, 75 k-points): 11 s (2 steps) and 14 s (6 steps) on 16 vCPUs (Intel Xeon).", "r²SCAN+rVV10 single point with band energies, 4 runs (16 atoms, 75 k-points): from 4 s (bands at 15 k-points) to 35 s (bands at 155 k-points) on 16 vCPUs, summing to 55 s.", "r²SCAN+rVV10 single point with density of states (16 atoms, 75 k-points, 600-point k-mesh for the density of states): 30 s on 16 vCPUs (Intel Xeon).", "r²SCAN+rVV10+SOC single point with density of states (16 atoms, 75 k-points, 600-point k-mesh for the density of states): 10 min on 16 vCPUs (Intel Xeon).", "r²SCAN+rVV10+SOC single point with band energies (16 atoms, 75 k-points, bands at 11 k-points): 15 s on 16 vCPUs (AMD EPYC).", "Together these used 3.4 vCPU-hours."]}}